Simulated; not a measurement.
{"formula": "Ta3AlC2", "space_group": "P6_3/mmc", "property": "vacancy", "of": {"defect": "C vacancy", "charge": 0}, "method": {"name": "r²SCAN supercell, relaxed in a fixed cell", "program": "dft", "known_error": "In 25 pure metals the vacancy's energy was 0.3 eV from the measured one on average and up to 1.1 eV off; no alloy or metallic compound was checked, and of magnetic compounds only two oxides, whose O vacancies were 0.3 and 0.9 eV too high."}, "notes": ["It is in a supercell of 108 atoms that repeats every 9.3 Å.", "In the compound the chemical potential of C is at most its element's, and wherever it is lower, the vacancy costs less by as much.", "The values leave out spin–orbit coupling."], "structure": {"cell": {"a": 3.087, "c": 19.203}, "sites": [["Ta", "2a", 0, 0, 0], ["Ta", "4f", "1/3", "2/3", 0.1342], ["Al", "2b", 0, 0, 0.25], ["C", "4f", "1/3", "2/3", 0.5682]], "relaxed_in": "r²SCAN", "starting_structure": "a measured one from the Crystallography Open Database"}, "values": {"formation_energy_with_its_atom_put_in_its_element_eV": 1.75, "the_same_with_no_atom_moved_eV": 1.9, "element_as": "graphite (space group P6_3/mmc)", "change_of_net_moment_muB": 0.0}, "ground_state": {"method": "r²SCAN", "program": "dft", "energy_above_hull_meV_per_atom": 0, "magnetic_order": "none"}, "notes_on_the_results": {"notes": ["Relaxing moves the nearest atoms: 6 Ta by under 0.01 Å on average.", "A learned potential (PET-OMat) gave DFT its first guess, and found no other low minimum by pushing the atoms around this vacancy."]}, "run_times": {"this_property": ["The learned potential PET-OMat, relaxations of a supercell with a vacancy (107 atoms, 1 defect position): 63 s on 16 vCPUs (AMD EPYC).", "r²SCAN relaxation in a fixed cell, 2 runs (18 k-points): 4.1 min (108 atoms, 4 steps) and 6.4 min (107 atoms, 5 steps) on 16 vCPUs.", "r²SCAN single point, 4 runs (107 atoms): from 34 s (18 k-points) to 5.8 min (18 k-points, spin-polarised) on 16 vCPUs, summing to 12 min.", "r²SCAN single point, 2 runs (12 atoms): 3 s (162 k-points) and 7 s (1,323 k-points) on 4 vCPUs (AMD EPYC).", "Together these used 6.3 vCPU-hours.", "Its runs, timed or not, include those on the perfect crystal, but not any shared ones behind its element's energy."]}}